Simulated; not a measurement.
{"formula": "GaAl2VO6", "space_group": "R3", "property": "magnetocrystalline anisotropy and orbital moments", "method": {"name": "r²SCAN with spin–orbit coupling, in the projected form, by second variation", "program": "dft", "known_error": "Our tests hardly cover such a crystal, and so don't give its error. r²SCAN has no unique form for spins that can tilt. On 60 random magnets with small cells, in the DFT code but with older PAW data and coarser k-meshes, the spin–orbit part in its multicollinear form, which we trust less, differed from the projected form's by a median of 21%, and had the other sign for 6. In the projected form, second variation came within 10% of self-consistent runs for 56 of the 58 of those that had both."}, "notes": ["These values belong to the calculated collinear order, which may well not be the real one, and another order would have others.", "Spin–orbit coupling is added to the collinear state by second variation. In r²SCAN the spin moments within atomic spheres are V ±1.51 μB. This calculation leaves out the U, so its moments and gap differ from the ground state's. Without spin–orbit coupling, and on a rough k-mesh, the gap is about 1.1 eV.", "The anisotropy is for 0 K, and includes the dipolar energy. We haven't tested the orbital moments against measurements.", "The remaining notes are on the crystal's structure and ground state.", "In our tests on oxides, the gap in r²SCAN with a U missed measured ones by 0.5 eV on average, and was about as often too wide as too narrow.", "r²SCAN+U can choose the wrong magnetic order, or give one to a crystal that really has none."], "caution": "Some of these results are doubtful; see the notes after them.", "structure": {"cell": {"a": 4.907, "c": 13.226}, "sites": [["Ga", "3a", 0, 0, 0], ["Al", "3a", 0, 0, 0.2067], ["Al", "3a", 0, 0, 0.71], ["V", "3a", 0, 0, 0.5021], ["O", "9b", 0.0366, 0.6849, 0.2761], ["O", "9b", 0.0447, 0.353, 0.7755]], "relaxed_in": "r²SCAN+U (U = 1 eV on V)", "starting_structure": "a calculated one from the Alexandria database"}, "values": {"anisotropy_constant_MJ_per_m3": -0.19, "anisotropy_energy_meV_per_magnetic_atom": -0.11, "easy_plane_at_right_angles_to": "[−0.09 −0.04 1]", "direction_is_clear_of_the_known_error": null, "orbital_moments_μB": {"spins along [−0.09 −0.04 1]": {"V": -0.023}, "spins along [0.01 1 0]": {"V": -0.035}}}, "ground_state": {"method": "r²SCAN+U", "program": "dft", "energy_above_hull_meV_per_atom": 38, "magnetic_order": "antiferromagnetic"}, "notes_on_the_results": {"notes": ["In the calculated order, spins are opposed in 2/3 of the V–V pairs at 4.91 Å and in 2/3 at 5.24 Å. The real crystal's pattern can be another.", "These values may be far off, even in sign, since it is an insulator whose V has 2 of one spin's d orbitals, and none of the other's, over 80% full.", "The spins come out lying in the plane at right angles to [−0.09 −0.04 1]. Along [−0.09 −0.04 1] they cost 0.107 meV per magnetic atom more, so K = −0.186 MJ/m³. In our tests on insulators semilocal functionals have missed by as much as this K, so which direction is easiest is in some doubt. The order has less symmetry than the crystal, and this is for the domain whose spins are reversed by the shortest step along [110] and kept by that along b.", "In meV per magnetic atom, the energy along [0.01 1 0] less that along [−0.09 −0.04 1] is made of −0.102 from spin–orbit coupling in second variation and −0.005 from the dipolar fields between the atoms (without a sample's shape). Half the change in each element's spin–orbit energy is Ga +0.001, Al +0.000, V −0.098, O −0.005. That splits what two elements cause together equally between them, and would add up to the first part if second order were exact.", "Orbital moments are means over a site's atoms, projected on orthogonalised (Löwdin) atomic orbitals, in second variation, and positive where parallel to the atom's spin.", "The dipolar part is summed over the spin density of the run without spin–orbit coupling. It leaves out each atom's field on itself, taking an atom to be all the points that lie nearest to it. With touching spheres as the atoms, it would be −0.007 meV per magnetic atom, in place of −0.005.", "In its projected form, r²SCAN sees the spin density only along the direction that is being tested, so a tilt of the spins away from that direction has no exchange field.", "The finest k-mesh has 480 points, with a smearing of 0.05 eV. The directions are compared by their free energies at that smearing. The PAW data and the cutoff, of 594 eV, are the defaults of the DFT code."]}, "run_times": {"this_property": ["r²SCAN single point (20 atoms, 60 k-points, spin-polarised): 23 s on 4 vCPUs (Intel Xeon).", "NumPy and SciPy, dipolar sum over the spin density: 7 s on 4 vCPUs (Intel Xeon).", "r²SCAN single point with force-theorem magnetic anisotropy, continued from the converged state (20 atoms, 60 k-points, 480-point k-mesh for the non-self-consistent bands, spin-polarised): 4.6 min on 4 vCPUs (Intel Xeon).", "Together these used 20 vCPU-minutes."]}}